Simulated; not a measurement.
{"formula": "Rh2Pd4Pt5", "space_group": "C2/m", "property": "orbital make-up of the electronic states", "method": {"name": "r²SCAN, with Löwdin's projections of the states", "program": "our DFT code", "known_error": "In our tests on 61 crystals, our DFT code and VASP agreed within 0.05 eV on a centre and 1 point on a share nine times in ten, but another choice of orbitals often changes a share by 10 to 60% of itself, and typically moves a centre by 0.1 eV, or by 0.3 for an early metal's d and 0.7 for a metal's p."}, "notes": ["Our DFT code projects the states on free atoms' orbitals, made orthogonal by Löwdin's method, and our own script averages over energy, so counts and shares are approximate.", "A shell's centre is the mean energy of the middle 80% of its filled states, over all its element's atoms, and its marks are the means around their 10% and 90% points. Its count includes its share of the bonds, so a formally empty shell has one too.", "Energies are from the Fermi level, and states are counted down to −12 eV. A shell may have gaps between its marks, so its centre is a mean and needn't be a level. Weight in a distant band can pull a mark far out, and the centre too.", "Densities of states are of both spins, and are converged to about 5%, except beside narrow peaks and in dips. Those at the Fermi level are averaged over about 0.1 eV, so beside a steep edge they take in its tail.", "The rest of the states lies in shells that aren't named, such as most elements' outer s, or in no orbital, as between the atoms. Most metals' empty p shells aren't projected on, so their neighbours' counts and shares take in part of that weight.", "These states are calculated without spin–orbit coupling, which would split Pt 5d.", "The remaining notes are on the crystal's structure and ground state.", "The magnetic orders were compared without spin–orbit coupling, which is strong on Rh, and can change which is lowest.", "r²SCAN can give a metal moments that are too large, or that the real one lacks, and can choose the wrong order."], "structure": {"cell": {"a": 8.708, "b": 3.91, "c": 10.025, "beta": 105.42}, "sites": [["Rh", "4i", 0.0915, 0, 0.6328], ["Pd", "4i", 0.1819, 0, 0.2742], ["Pd", "4i", 0.4537, 0, 0.1856], ["Pt", "2a", 0, 0, 0], ["Pt", "4i", 0.2733, 0, 0.9094], ["Pt", "4i", 0.3651, 0, 0.5446]], "relaxed_in": "r²SCAN", "starting_structure": "a calculated one from the Alexandria database"}, "values": {"filled_shells": {"Rh 4d": {"electrons_per_atom": 8.1, "centre_eV": -2.71, "lower_mark_eV": -5.4, "upper_mark_eV": -0.5}, "Pd 4d": {"electrons_per_atom": 9.2, "centre_eV": -2.91, "lower_mark_eV": -5.3, "upper_mark_eV": -0.7}, "Pt 5d": {"electrons_per_atom": 8.9, "centre_eV": -3.32, "lower_mark_eV": -5.7, "upper_mark_eV": -0.7}}, "states_at_the_fermi_level_per_eV_per_atom": 1.13, "mean_states_per_eV_per_atom_in_ranges_from_the_fermi_level": {"−1.5 to 0 eV": 1.43, "−0.3 to 0 eV": 1.39, "0 to 0.3 eV": 0.99, "0 to 1.5 eV": 0.63}, "shares_at_the_fermi_level_percent": {"Pt 5d": 44, "Pd 4d": 29, "Rh 4d": 22, "the rest": 6}, "states_at_the_fermi_level_per_eV_per_atom_of_its_element": {"Rh 4d": 1.36, "Pd 4d": 0.9, "Pt 5d": 1.08}}, "ground_state": {"method": "r²SCAN", "program": "our DFT code", "energy_above_hull_meV_per_atom": 20, "magnetic_order": "ferromagnetic"}, "notes_on_the_results": {"notes": ["Within 1.5 eV of the Fermi level the density of states, per eV and atom and averaged over about 0.1 eV, is highest (1.70) at −0.35 eV. Within 1.5 eV of the Fermi level it is lowest (0.25) at the upper end of that range."]}, "run_times": {"this_property": ["Our DFT code, r²SCAN single point with density of states (11 atoms, 10×10×10 k-mesh, 19×19×19 k-mesh for the density of states, spin-polarised): 3.5 min on 16 vCPUs (AMD EPYC)."]}}